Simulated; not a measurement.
{"formula": "Si", "space_group": "Fd-3m", "property": "the optical frequencies, with the atoms that move in each", "method": {"name": "lattice dynamics at Γ, starting from the crystal as relaxed in SCAN", "program": "VASP 6.6.1", "run_in": "SCAN", "as_run": ["VASP calculated the vibrations at Γ from displacements in SCAN, for the relaxed crystal."], "in_general": "The harmonic frequencies at the zone centre of the primitive cell are calculated in the ground state's own method and magnetic order, for a metal or an insulator. They leave out the longitudinal shift, anharmonicity and the rest of the zone, so they can't show that a crystal is stable. Against 15 or more crystals' measurements, r²SCAN's and HSE06's highest frequency was typically 2 or 3% off, more if soft. Our DFT code gives the force constants, or VASP the forces on displaced atoms, from which our own scripts take them. The scripts impose the crystal's symmetry and the acoustic sum rule, and find the modes."}, "notes": ["VASP calculated the vibrations at Γ from displacements in SCAN, for the relaxed crystal."], "structure": {"origin_choice": 2, "cell": {"a": 5.429}, "sites": [["Si", "8a", 0.125, 0.125, 0.125]], "relaxed_in": "SCAN", "starting_structure": "a measured one from the Crystallography Open Database"}, "values": {"lowest_optical_vibration_at_Γ_in_cm⁻¹": 523, "highest_vibration_at_Γ_without_the_longitudinal_shift_in_cm⁻¹": 523}, "notes_on_the_results": {"notes": ["Optical vibrations at Γ in cm⁻¹: 523 (×3).", "The root mean square of all the frequencies at Γ, with the three acoustic ones as zero, is 370 cm⁻¹."]}, "run_times": {"this_calculation": ["VASP, SCAN forces in one displaced cell for Γ phonons (2 atoms, 7×7×7 k-mesh): 18 s on 16 vCPUs (AMD EPYC)."]}}